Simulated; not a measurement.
{"formula": "MgGa2SiN4", "space_group": "I-42m", "property": "point defect", "of": {"defect": "P on Si's site"}, "method": {"name": "HSE06 supercell at one k-point, with the atoms held where r²SCAN left them after a search in PBEsol, and corrected for its size", "program": "VASP 6.6.1, with our DFT code for the band gap and the permittivities, and pydefect 0.10.1 for the correction", "known_error": "Twenty donors' levels were 0.13 eV from measured ones on average, but the eight deeper than 0.1 eV were 0.3 off and the worst 1.2."}, "notes": ["Charges from +1 to −1 were calculated, in a supercell of 80 atoms whose images lie 9.6 Å apart. There, at one mean-value k-point, away from Γ, VASP relaxed ten defect structures with PBEsol, and then, with r²SCAN, the best at each charge that the defect held. A relaxation stops, often at its first step in the second functional, once it is predicted to gain under 4 meV more in the first or 8 meV in the second, and that gain is counted. One that runs out of steps may have up to 50 meV left. The size correction (after Kumagai and Oba) uses a static permittivity of 8.8 to 9.5 by axis.", "Only the nearest neighbours are listed, so longer bonds may be left out.", "The remaining notes are on the crystal's structure and ground state.", "The gap in r²SCAN is typically 20 to 30% too narrow, by our tests."], "caution": "Some of these results are doubtful; see the notes after them.", "structure": {"cell": {"a": 4.538, "c": 8.505}, "sites": [["Mg", "2a", 0, 0, 0], ["Ga", "4d", 0, 0.5, 0.25], ["Si", "2b", 0, 0, 0.5], ["N", "8i", 0.2211, 0.2211, 0.3793]], "relaxed_in": "r²SCAN", "starting_structure": "a calculated one from the Alexandria database"}, "values": {"host_band_gap_eV": 4.19, "stable_charges": [1, 0], "transition_levels": [{"charges": "+1/0", "above_valence_band_eV": 4.15, "below_conduction_band_eV": 0.05, "kind": "shallow donor"}]}, "ground_state": {"method": "r²SCAN", "program": "our DFT code", "energy_above_hull_meV_per_atom": 29, "magnetic_order": "none"}, "notes_on_the_results": {"notes": ["VASP then ran HSE06 on two of the defect's structures and on the perfect cell, with the atoms held. Those are the states that were stable in r²SCAN or might become so, and the hybrid hasn't tested any other charge. The valence-band top is the perfect cell's highest level, moved by r²SCAN's step from its k-point to the true top, and the gap of 4.2 eV is HSE06's by our DFT code.", "As the Fermi level rises through the gap, the defect's charge goes from +1 to 0. (+1/0) is shallow: no deeper state of its electron was found, and a hydrogen-like model with a calculated band mass of 0.28 free-electron masses binds it by roughly 0.047 eV. No negative state was found to be stable in the gap.", "Counting from the valence-band top, the study from r²SCAN's energies, in the same gap, has (+1/0) shallow, about 0.047 eV from the conduction-band bottom by a hydrogen-like model.", "At a charge of +1, it has 4 N at 1.67 Å, where Si had 4 N at 1.75 Å.", "In HSE06 some of the charge is in a band at a charge of 0, so that state is left out.", "At a charge of −1 the extra electrons spread widely from each of the search's usual starting structures that settled in PBEsol, whose conduction band lies too low. So three distorted starting structures were relaxed again at a k-point where that band lies 0.91 eV higher. The lowest structure that kept those electrons localised was relaxed in r²SCAN at the usual k-point, and kept them there too.", "These further numbers aren't settled. A state at a charge of 0 isn't counted, since some of the charge is in a band. If it is counted, then by HSE06's own states, at +1 and 0, (+1/0) lies 0.28 eV inside the conduction band. The energy of so spread an electron depends on the cell. At its one k-point, the perfect crystal's lowest empty level lies 0.70 eV above the conduction-band bottom, and the electron gains up to 0.15 eV by exchange with itself.", "A shallow level's depth isn't the hybrid's own, since the model takes its mass and permittivity from the study in r²SCAN. HSE06 often makes so wide a gap too narrow, by a few tenths of an eV or, in the widest, by over 2 eV, so levels may lie further from one edge or both than is given, and one just inside the true gap may be missed."]}, "run_times": {"this_property": ["Our DFT code, r²SCAN single point (8 atoms, 5×5×5 k-mesh): 7 s on 4 vCPUs (AMD EPYC).", "Our DFT code, HSE06 single point with band energies (8 atoms, 75 k-points, bands at 3 k-points): 24 s on 16 vCPUs (AMD EPYC).", "Our DFT code, r²SCAN single point with band energies (8 atoms, 245 k-points, bands at 4 k-points): 8 s on 4 vCPUs (AMD EPYC).", "Our DFT code, r²SCAN DFPT Γ-point phonons, permittivity and Born charges with their ground state (8 atoms, 5×5×5 k-mesh, further k-points of its own for the field's response): 4 s on one H100 GPU.", "pydefect, finite-size charge corrections, 11 runs: 2 to 3 s each on 4 vCPUs, summing to 23 s.", "Its runs, timed or not, include those on the perfect crystal, and the semilocal search for the defect's structures."]}}